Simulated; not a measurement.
{"formula": "Y4GaPTe2", "space_group": "P2/m", "property": "orbital make-up of the electronic states", "method": {"name": "r²SCAN+rVV10, with Löwdin's projections of the states", "program": "our DFT code", "known_error": "In our tests on 61 crystals, our DFT code and VASP agreed within 0.05 eV on a centre and 1 point on a share nine times in ten, but another choice of orbitals often changes a share by 10 to 60% of itself, and typically moves a centre by 0.1 eV, or by 0.3 for an early metal's d and 0.7 for a metal's p."}, "notes": ["Our DFT code projects the states on free atoms' orbitals, made orthogonal by Löwdin's method, and our own script averages over energy, so counts and shares are approximate.", "A shell's centre is the mean energy of the middle 80% of its filled states, over all its element's atoms, and its marks are the means around their 10% and 90% points. Its count includes its share of the bonds, so a formally empty shell has one too.", "Energies are from the Fermi level, and states are counted down to −17 eV. A shell may have gaps between its marks, so its centre is a mean and needn't be a level. Weight in a distant band can pull a mark far out, and the centre too.", "Densities of states are of both spins, and are converged to about 5%, except beside narrow peaks and in dips. Those at the Fermi level are averaged over about 0.1 eV, so beside a steep edge they take in its tail.", "The rest of the states lies in shells that aren't named, such as most elements' outer s, or in no orbital, as between the atoms. Most metals' empty p shells aren't projected on, so their neighbours' counts and shares take in part of that weight.", "The d shell of Y is wide enough to take in part of the neighbours' states, so its weight in the filled states and at the Fermi level can be too high.", "These states are calculated without spin–orbit coupling, which would split Te 5p."], "values": {"filled_shells": {"Y 4d": {"electrons_per_atom": 2.0, "centre_eV": null, "lower_mark_eV": null, "upper_mark_eV": -0.5}, "Ga 4s": {"electrons_per_atom": 1.2, "centre_eV": -5.91, "lower_mark_eV": -6.5, "upper_mark_eV": -4.1}, "Ga 4p": {"electrons_per_atom": 2.5, "centre_eV": -1.0, "lower_mark_eV": -3.3, "upper_mark_eV": -0.4}, "P 3p": {"electrons_per_atom": 4.0, "centre_eV": -2.95, "lower_mark_eV": -4.1, "upper_mark_eV": -2.2}, "Te 5s": {"electrons_per_atom": 1.6, "centre_eV": -12.08, "lower_mark_eV": -12.5, "upper_mark_eV": -11.4}, "Te 5p": {"electrons_per_atom": 4.5, "centre_eV": -3.69, "lower_mark_eV": -4.9, "upper_mark_eV": -2.4}}, "states_at_the_fermi_level_per_eV_per_atom": 0.23, "mean_states_per_eV_per_atom_in_ranges_from_the_fermi_level": {"−1.5 to 0 eV": 0.49, "−0.3 to 0 eV": 0.27, "0 to 0.3 eV": 0.2, "0 to 1.5 eV": 0.37}, "shares_at_the_fermi_level_percent": {"Y 4d": 67, "Ga 4p": 21, "Te 5p": 7, "P 3p": 2, "the rest": 3}, "states_at_the_fermi_level_per_eV_per_atom_of_its_element": {"Y 4d": 0.31, "Ga 4s": 0.002, "Ga 4p": 0.39, "P 3p": 0.034, "Te 5s": 0.001, "Te 5p": 0.061}}, "structure": {"cell": {"a": 7.294, "b": 4.125, "c": 7.461, "beta": 108.41}, "sites": [["Y", "2m", 0.2625, 0, 0.7849], ["Y", "2n", 0.2431, 0.5, 0.2237], ["Ga", "1a", 0, 0, 0], ["P", "1e", 0.5, 0.5, 0], ["Te", "1f", 0, 0.5, 0.5], ["Te", "1g", 0.5, 0, 0.5]], "relaxed_in": "r²SCAN+rVV10", "starting_structure": "a calculated one from the Alexandria database"}, "ground_state": {"method": "r²SCAN+rVV10", "program": "our DFT code", "energy_above_hull_meV_per_atom": 40, "magnetic_order": "none"}, "notes_on_the_results": {"notes": ["Part of Y 4d lies far down, among the s bands, which pull its lower mark down to −7.9 eV, and can pull its centre too, which comes out at −2.65 eV, so neither is given as a value.", "Within 1.5 eV of the Fermi level the density of states, per eV and atom and averaged over about 0.1 eV, is highest (0.84) at −0.60 eV. It stays above half of that from −1.18 to −0.38 eV. Within 1.5 eV of the Fermi level it is lowest (0.12) at the lower end of that range."]}, "run_times": {"this_property": ["Our DFT code, r²SCAN+rVV10 single point with density of states (8 atoms, 225 k-points, 1,600-point k-mesh for the density of states): 34 s on 16 vCPUs (AMD EPYC)."]}}